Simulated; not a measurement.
{"material": "amorphous Sn₅₉Mg₂₁Si₂₀ oxide", "family": "amorphous oxide semiconductors", "design": {"base": "Sn", "second": "Mg", "second_percent": 21, "third": "Si", "third_percent": 20, "fourth": null, "fourth_percent": 0}, "nominal_atomic_percent": {"Mg": 7.53, "O": 64.16, "Si": 7.17, "Sn": 21.15}, "method": "One cell of this glass, which learned potentials quenched from the melt and DFT then relaxed. One cell's values scatter about the glass's. Springs kept the hot anions from pairing. So fast a quench leaves more disorder than a real glass has, and the composition may really crystallise or unmix. VASP then calculated the cells in r²SCAN+rVV10 at one k-point, without spin. A cell counts as relaxed if no force is over 0.15 eV/Å. A learned potential proposes how the ions follow a strain or a field, and directions in which it slides are pinned. That can leave one cell's modulus a fifth too high. The moduli are Voigt's averages, an upper bound. Neighbours are counted within 1.32 times the cation's usual distance to its three nearest anions, and their means are over the cations. The mean bond length averages each kind of bond's median. The formation energy is from the elements' crystals and molecules, whose runs had their own cutoff and k-meshes, with no correction. The electrons' responses are plain r²SCAN's. The spectrum is of independent electrons on a finer mesh, with the empty bands raised by HSE06's shift. Tauc's line is fitted where α is 30,000 to 200,000 per cm, and no gap is given where it ends well below the cells' lowest transitions. The index is at 633 nm, from ε∞ in a finite field, with that spectrum's dispersion.", "check_against_measurements": {"summary": "Against measurements on dense films and bulk glasses of oxides and oxynitrides, this method's mean error, and its root-mean-square error in a change, were: density 1% low and 5% (45 cases); Young's modulus 18% low and 21% (29 cases); index 1% high and 3% (34 cases); dielectric constant κ 3% low and 37% (76 cases); Tauc gap 13% low and 23% (31 cases, and 1 with no value). Over amorphous materials of all sorts, they were 1% high and 2% for 50 bond lengths, and 1% high and 13% for 53 coordination numbers. No formation energy or thermal conductivity was compared.", "properties": {"density": {"bar": "met", "least_change_taken_as_resolved": "12%"}, "Young's modulus": {"bar": "missed, with an error in a change of 21% (23% among films), against a bar of 11% and 64% for predicting no change", "least_change_taken_as_resolved": "26%"}, "refractive index": {"bar": "missed, with an error in a change of 4.1% among films, against a bar of 3.5% and 19% for predicting no change", "least_change_taken_as_resolved": "7%"}, "dielectric constant κ": {"bar": "missed, with an error in a change of 37% (45% among films), against a bar of 15% and 90% for predicting no change", "least_change_taken_as_resolved": "57%"}, "mean bond length": {"bar": "missed, with an error in a change of 2.7% among films, against a bar of 2% and 22% for predicting no change", "least_change_taken_as_resolved": "4%"}, "mean coordination number": {"bar": "missed, with an error in a change of 13% (15% among films), against a bar of 10% and 69% for predicting no change", "least_change_taken_as_resolved": "17%"}}}, "atoms_in_the_cell": {"Mg": 7, "O": 63, "Si": 7, "Sn": 21}, "density_g_per_cm3": 5.238, "youngs_modulus_gpa": 127.795, "mean_coordination": 5.371, "mean_bond_length_angstrom": 1.997, "formation_energy_ev_per_atom": -2.179, "static_dielectric_constant": 11.286, "refractive_index": 1.883, "tauc_gap_ev": 3.189, "bulk_modulus_gpa": 105.767, "shear_modulus_gpa": 49.204, "electronic_dielectric_constant": 3.424, "hse06_gap_between_levels_at_gamma_ev": 2.772, "failures": [], "structure_from_the_learned_potential": {"cubic_cell_side_angstrom": 10.708, "positions_angstrom": {"Mg": [[8.076, 9.082, 6.671], [7.706, 2.158, 0.859], [1.022, 8.375, 8.33], [0.279, 8.449, 2.869], [8.258, 7.454, 1.584], [0.528, 3.261, 7.048], [7.333, 3.927, 8.744]], "O": [[10.25, 4.378, 5.649], [7.036, 2.381, 7.695], [9.071, 0.835, 10.379], [5.793, 7.995, 9.734], [9.566, 10.22, 6.126], [5.575, 4.822, 8.991], [5.181, 4.389, 1.091], [3.75, 9.391, 5.972], [2.352, 9.548, 3.109], [4.667, 1.55, 1.941], [0.098, 3.223, 3.088], [9.782, 1.712, 7.609], [8.106, 7.272, 5.655], [3.227, 3.996, 10.075], [10.649, 7.11, 4.452], [1.173, 5.433, 0.722], [7.336, 4.031, 5.177], [5.461, 0.914, 6.424], [4.038, 2.144, 8.408], [3.643, 6.229, 2.742], [3.028, 6.901, 5.583], [9.009, 8.172, 8.17], [0.98, 10.307, 7.655], [7.881, 5.445, 7.658], [0.003, 9.908, 1.159], [6.517, 6.551, 1.666], [8.508, 5.766, 3.53], [8.241, 9.214, 0.586], [5.256, 8.928, 3.505], [6.053, 1.389, 4.029], [1.544, 1.195, 2.354], [2.792, 1.083, 10.704], [10.099, 7.126, 1.63], [0.226, 7.251, 9.801], [8.737, 8.466, 3.388], [8.554, 0.537, 2.182], [7.977, 6.633, 10.144], [10.329, 4.353, 8.56], [5.455, 7.454, 6.724], [7.738, 3.434, 2.5], [3.937, 6.701, 0.016], [0.34, 6.859, 7.212], [5.721, 6.007, 4.331], [3.088, 7.809, 8.029], [4.766, 3.626, 3.691], [3.951, 9.399, 0.922], [0.315, 2.586, 0.551], [1.268, 2.234, 8.646], [0.046, 10.155, 3.86], [1.761, 7.925, 1.35], [0.899, 1.384, 5.804], [4.24, 10.321, 8.727], [7.219, 10.087, 5.199], [2.597, 3.394, 1.853], [5.999, 1.739, 10.315], [2.162, 4.48, 7.038], [4.872, 4.638, 6.426], [3.6, 1.144, 4.376], [7.114, 10.089, 8.249], [8.738, 1.812, 4.768], [8.375, 3.398, 10.231], [2.006, 4.753, 4.345], [1.994, 9.504, 9.815]], "Si": [[10.585, 0.527, 6.842], [1.073, 2.747, 1.913], [9.242, 10.509, 0.883], [0.608, 6.928, 0.64], [4.66, 2.022, 3.443], [9.014, 7.127, 4.319], [3.894, 7.89, 6.59]], "Sn": [[2.453, 0.677, 8.736], [1.008, 5.811, 5.695], [6.432, 4.881, 2.806], [6.652, 5.856, 6.169], [6.993, 2.116, 5.742], [3.852, 5.206, 4.694], [9.176, 3.77, 4.043], [5.932, 6.066, 10.503], [8.829, 10.545, 4.1], [3.763, 8.187, 2.503], [1.992, 10.243, 1.059], [3.781, 4.146, 8.115], [1.687, 0.482, 4.212], [7.655, 8.641, 9.501], [9.593, 6.202, 8.524], [3.062, 5.183, 1.065], [5.228, 10.265, 4.944], [4.239, 2.479, 0.27], [5.811, 0.923, 8.444], [3.864, 8.577, 9.754], [10.07, 2.57, 9.554]]}}, "structure_relaxed_by_dft": {"cubic_cell_side_angstrom": 10.703, "positions_angstrom": {"Mg": [[8.072, 9.073, 6.672], [7.69, 2.154, 0.873], [1.011, 8.379, 8.33], [0.282, 8.441, 2.87], [8.247, 7.444, 1.586], [0.518, 3.258, 7.042], [7.338, 3.937, 8.756]], "O": [[10.244, 4.375, 5.639], [7.041, 2.391, 7.708], [9.06, 0.829, 10.362], [5.792, 7.997, 9.717], [9.567, 10.203, 6.118], [5.57, 4.827, 8.976], [5.182, 4.39, 1.092], [3.736, 9.4, 5.96], [2.353, 9.521, 3.115], [4.673, 1.532, 1.954], [0.088, 3.221, 3.071], [9.772, 1.709, 7.602], [8.112, 7.256, 5.657], [3.228, 3.991, 10.066], [10.65, 7.105, 4.448], [1.156, 5.417, 0.738], [7.336, 4.037, 5.191], [5.477, 0.912, 6.431], [4.027, 2.141, 8.357], [3.634, 6.223, 2.737], [3.027, 6.905, 5.569], [9.007, 8.178, 8.172], [0.988, 10.305, 7.644], [7.865, 5.46, 7.669], [0.012, 9.912, 1.15], [6.493, 6.564, 1.667], [8.504, 5.762, 3.516], [8.237, 9.214, 0.598], [5.257, 8.942, 3.503], [6.071, 1.394, 4.038], [1.574, 1.195, 2.368], [2.803, 1.081, 10.693], [10.092, 7.132, 1.632], [0.227, 7.238, 9.794], [8.738, 8.463, 3.388], [8.558, 0.545, 2.185], [7.975, 6.631, 10.158], [10.299, 4.344, 8.55], [5.454, 7.467, 6.711], [7.727, 3.432, 2.501], [3.932, 6.697, 10.699], [0.336, 6.862, 7.204], [5.715, 6.012, 4.325], [3.087, 7.805, 8.021], [4.769, 3.626, 3.69], [3.957, 9.389, 0.923], [0.329, 2.529, 0.543], [1.261, 2.232, 8.645], [0.049, 10.149, 3.85], [1.768, 7.914, 1.337], [0.894, 1.38, 5.789], [4.242, 10.319, 8.722], [7.219, 10.051, 5.19], [2.601, 3.393, 1.839], [5.98, 1.75, 10.315], [2.143, 4.489, 7.045], [4.855, 4.645, 6.42], [3.61, 1.138, 4.385], [7.117, 10.092, 8.261], [8.742, 1.809, 4.772], [8.37, 3.4, 10.25], [2.005, 4.743, 4.339], [1.99, 9.503, 9.812]], "Si": [[10.58, 0.526, 6.833], [1.076, 2.736, 1.909], [9.241, 10.51, 0.882], [0.603, 6.92, 0.642], [4.673, 2.018, 3.455], [9.012, 7.121, 4.313], [3.885, 7.897, 6.578]], "Sn": [[2.457, 0.684, 8.727], [1.012, 5.807, 5.69], [6.423, 4.885, 2.802], [6.64, 5.857, 6.169], [7.007, 2.121, 5.755], [3.849, 5.207, 4.681], [9.166, 3.765, 4.038], [5.927, 6.069, 10.49], [8.828, 10.534, 4.1], [3.78, 8.18, 2.505], [2.0, 10.239, 1.061], [3.771, 4.141, 8.106], [1.702, 0.456, 4.216], [7.657, 8.642, 9.508], [9.588, 6.205, 8.514], [3.053, 5.19, 1.05], [5.234, 10.268, 4.951], [4.226, 2.484, 0.306], [5.81, 0.929, 8.448], [3.863, 8.579, 9.745], [10.055, 2.564, 9.551]]}}, "run_times": ["melt and quench on the learned potential PET-MAD-S 1.6 (with VASP's single points, to correct its pressure), 6 runs (98 to 100 atoms): 1,893 to 3,497 s each on 16 vCPUs (AMD EPYC, Intel Xeon).", "r²SCAN+rVV10 relaxation in VASP, 6 runs (98 to 100 atoms): 267 to 1,116 s each on 16 vCPUs (AMD EPYC, Intel Xeon).", "r²SCAN response to a field in VASP, 4 runs (98 to 100 atoms): 1,711 to 2,300 s each on 16 vCPUs (AMD EPYC, Intel Xeon).", "r²SCAN+rVV10 force constants in VASP, 4 runs (98 to 100 atoms): 704 to 1,062 s each on 16 vCPUs (AMD EPYC).", "r²SCAN+rVV10 elastic constants in VASP, 6 runs (98 to 100 atoms): 780 to 2,091 s each on 16 vCPUs (AMD EPYC, Intel Xeon).", "HSE06 levels in VASP, 4 runs (98 to 100 atoms): 190 to 316 s each on 16 vCPUs (AMD EPYC).", "r²SCAN optical spectrum in VASP, 4 runs (98 to 100 atoms): 877 to 1,789 s each on 16 vCPUs (AMD EPYC, Intel Xeon)."]}